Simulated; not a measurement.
{"formula": "RhIrPt2", "space_group": "I-4m2", "property": "electric field gradients and quadrupole couplings", "method": {"name": "r²SCAN", "program": "dft", "known_error": "These runs use's own PAW data, which differ from the ground state's."}, "notes": ["The gradients are for atoms at rest. Vzz is the tensor's principal value of largest size. A coupling is the size of eQVzz/h, for the isotope's tabulated quadrupole moment Q (Stone, IAEA, INDC(NDS)-0833, 2021). A site's number counts its element's sites in the structure's order.", "Spin–orbit coupling is left out, which can move the gradients at and beside Ir and Pt. In our tests it moved some heavy elements' by next to nothing, and Bi's in Bi₂Se₃ by over half."], "caution": "Some of these results are doubtful; see the notes after them.", "structure": {"cell": {"a": 3.876, "c": 7.771}, "sites": [["Rh", "2a", 0, 0, 0], ["Ir", "2c", 0, 0.5, 0.25], ["Pt", "2b", 0, 0, 0.5], ["Pt", "2d", 0, 0.5, 0.75]], "relaxed_in": "r²SCAN", "starting_structure": "a calculated one from the Alexandria database"}, "values": {"sites": {"Rh": {"Vzz_1e21_V_per_m2": 0.65, "asymmetry": 0.0}, "Ir": {"Vzz_1e21_V_per_m2": 2.39, "asymmetry": 0.0, "Vzz_axis": "along c", "isotope": "191Ir", "quadrupole_coupling_size_MHz": 47.3, "highest_NQR_line_MHz": 23.6}, "Pt1": {"Vzz_1e21_V_per_m2": -0.7, "asymmetry": 0.0}, "Pt2": {"Vzz_1e21_V_per_m2": -0.95, "asymmetry": 0.0}}}, "ground_state": {"method": "r²SCAN", "program": "dft", "energy_above_hull_meV_per_atom": 42, "magnetic_order": "none"}, "notes_on_the_results": {"notes": ["By Löwdin's projections in the DFT code, Ir's d orbitals hold 7.87 electrons, and dxy + dx²−y² − (dxz + dyz)/2 − dz² is +0.04, with z along the axis of Vzz. These counts move charge from anions to cations, so they compare only between sites with like neighbours, and to about 0.03 electron. A positive imbalance makes Vzz more positive, but uneven p orbitals, which aren't counted, often outweigh it.", "The gradient at Pt1 and Pt2 is what is left of large parts that cancel.", "The gradient at Ir is less sure than the known error says.", "At Rh, Pt1 and Pt2, a coarser mesh of k-points may change the gradient by up to a quarter, or by 0.04 × 10²¹ V/m² where it is small.", "We haven't compared a gradient at Pt1 and Pt2 with measurement, so the known error doesn't cover it."]}, "run_times": {"this_property": ["r²SCAN single point with electric field gradients (4 atoms, 18,000 k-points): 4.9 min on 4 vCPUs (Intel Xeon).", "r²SCAN single point with electric field gradients on a coarser k-mesh as a check (4 atoms, 6,615 k-points): 72 s on 4 vCPUs (Intel Xeon).", "r²SCAN single point (4 atoms, 3,456 k-points): 44 s on 4 vCPUs (Intel Xeon).", "Together these used 27 vCPU-minutes."]}}